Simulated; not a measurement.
{"formula": "Pd3Ag2Al", "space_group": "Cmmm", "property": "relaxed structure and formation energy", "method": {"name": "r²SCAN", "program": "dft", "known_error": "On alloys and other crystals with few anions or none in our tests, it missed measured formation enthalpies by 0.05 eV per atom and volumes by 1.5% on average. Its competing phases and elements may have used any of our builds. Put on one zero, their energies agreed within 0.13 meV per atom in nine of ten, but about one magnetic run in fifty ended in another state."}, "notes": ["A learned potential took the relaxation's first steps, and DFT finished it. No distortion of lower symmetry was looked for, except any that an order of spins or orbitals brings, so the crystal may be unstable against one.", "The hull is built from a list of measured and predicted phases of these elements, in the same method. Most of those were relaxed by a learned potential and then loosely by DFT, which in a few left the potential's cell as it was.", "In our tests the cohesive energies of 22 transition metals missed by 0.4 eV per atom on average, and a compound carries its elements' errors in proportion.", "The states at the Fermi level are averaged over about 0.1 eV.", "A label such as Pd1 counts that element's sites, in the structure's order.", "The formation energy is relative to fcc Pd (ferromagnetic in r²SCAN, unlike the real metal; the moments lower that metal by about 10 meV per Pd atom), fcc Ag and fcc Al.", "Our list of phases has no other structure of this formula, so none was compared."], "values": {"formation_energy_eV_per_atom": -0.432, "energy_above_hull_meV_per_atom": 23, "cohesive_energy_eV_per_atom": 4.04, "band_gap_eV": 0.0, "states_at_fermi_level_per_eV_per_atom": 0.23, "unenhanced_sommerfeld_coefficient_mJ_per_K2_per_mol_of_atoms": 0.54, "density_g_per_cm3": 10.1, "volume_Å3_per_atom": 15.4, "magnetic_order": "none", "dimensions_of_bonding": 3, "is_polar": false, "nearest_neighbours_Å": {"Pd–Al": 2.6, "Pd–Ag": 2.67}, "neighbours": {"Pd1": "2 Al at 2.61 Å, 6 Ag (2 at 2.67, 2 at 2.79 and 2 at 2.80 Å) and 4 Pd at 3.03 Å", "Pd2": "3 Al (1 at 2.60 and 2 at 2.61 Å), 5 Ag at 2.68 to 2.94 Å and 5 Pd (2 at 2.83, 2 at 3.03 and 1 at 3.11 Å)", "Ag1": "8 Pd (4 at 2.80 and 4 at 2.94 Å) and 4 Ag at 2.96 Å [cuboctahedron]", "Ag2": "8 Pd (4 at 2.67 and 4 at 2.68 Å) and 4 Al at 2.91 Å [distorted cuboctahedron]", "Ag3": "8 Pd (2 at 2.79, 2 at 2.80 and 4 at 2.87 Å) and 4 Ag at 2.96 Å [cuboctahedron]", "Al": "8 Pd (2 at 2.60 and 6 at 2.61 Å) and 2 Ag at 2.91 Å"}, "shortest_distances_of_other_pairs_Å": {"Al–Al": 3.07}, "lowest_mixture_of_other_formulas": [{"formula": "PdAg3", "space_group": "P4/mmm", "share_of_atoms": 0.444, "formation_energy_eV_per_atom": -0.075, "structure_is_by_analogy": true}, {"formula": "Pd5Al2", "space_group": "Pnma", "share_of_atoms": 0.389, "formation_energy_eV_per_atom": -0.731, "structure_is_by_analogy": true}, {"formula": "Pd2Al", "space_group": "Pnma", "share_of_atoms": 0.167, "formation_energy_eV_per_atom": -0.828, "structure_is_from": "the Materials Project"}], "energy_above_that_mixture_meV_per_atom": 23}, "structure": {"cell": {"a": 4.19, "b": 12.551, "c": 7.031}, "sites": [["Pd", "4k", 0, 0, 0.2637], ["Pd", "8n", 0, 0.326, 0.2789], ["Ag", "2b", 0.5, 0, 0], ["Ag", "2c", 0.5, 0, 0.5], ["Ag", "4i", 0, 0.1666, 0], ["Al", "4j", 0, 0.1604, 0.5]], "relaxed_in": "r²SCAN", "before_relaxation": {"source": "a calculated one from the Alexandria database", "space_group": "Cmmm", "cell": {"a": 4.211, "b": 12.641, "c": 7.162}, "sites": [["Pd", "4k", 0, 0, 0.2633], ["Pd", "8n", 0, 0.3259, 0.2799], ["Ag", "2b", 0.5, 0, 0], ["Ag", "2c", 0.5, 0, 0.5], ["Ag", "4i", 0, 0.1667, 0], ["Al", "4j", 0, 0.1594, 0.5]]}}, "notes_on_the_results": {"notes": ["No lower state came from starting with parallel spins."]}, "run_times": {"relaxation_and_ground_state": ["The learned potential PET-MAD, first guess at the structure, which DFT may not use (12 atoms): 17 s on 4 vCPUs (Intel Xeon).", "r²SCAN single point, 5 runs (12 atoms): from 13 s (192 k-points, light settings) to 38 s (480 k-points) on 4 vCPUs (Intel Xeon), summing to 1.9 min.", "r²SCAN relaxation, 2 runs (12 atoms): 12 s (216 k-points, 7 steps) and 23 s (480 k-points, 6 steps) on 16 vCPUs (AMD EPYC).", "r²SCAN single point with band energies (12 atoms, 240 k-points, bands at 208 k-points): 12 s on 16 vCPUs (AMD EPYC).", "Together these used 21 vCPU-minutes."]}}